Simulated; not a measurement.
{"formula": "Fr2MoOCl5", "space_group": "I4mm", "property": "relaxed structure and formation energy", "method": {"name": "r²SCAN+U+rVV10 (U = 2.7 eV on Mo)", "program": "dft", "known_error": "On oxides and halides with a U in our tests, it missed measured formation enthalpies by 0.03 eV per atom and volumes by 2% on average."}, "notes": ["A learned potential took the relaxation's first steps, and DFT finished it. No distortion of lower symmetry was looked for, except any that an order of spins or orbitals brings, so the crystal may be unstable against one.", "The values with spin–orbit coupling rest on a further run, with no atom moved and the spins started along c. All the others leave it out.", "The hull is built from a list of measured and predicted phases of these elements, in the same method. Most of those were relaxed by a learned potential and then loosely by DFT, which in a few left the potential's cell as it was.", "The energies of the metals with a U, and of O₂, F₂ and Cl₂, each have a shift that is fitted to measured formation enthalpies.", "A label such as Cl1 counts that element's sites, in the structure's order.", "The formation energy is relative to bcc Fr (a calculated form, as the solid has never been made), Mo's fitted energy, O₂'s fitted energy and Cl₂'s fitted energy.", "Our list of phases has no other structure of this formula, so none was compared.", "Nearly all the compounds of Fr from which the hull is built are copies of like elements' compounds, so a missing competing phase is likelier than usual.", "Francium has no stable isotope, so this crystal is radioactive.", "Its gap is called direct or indirect in the zone of the magnetic cell, which is twice as large as the crystal's primitive cell and folds its bands.", "r²SCAN+U+rVV10 can choose the wrong magnetic order, or give one to a crystal that really has none.", "A U can give moments to a compound with one d electron that really has none, as it does the metal SrVO₃, and VO₂, whose ions really pair."], "caution": "Some of these results are doubtful; see the notes after them.", "structure": {"cell": {"a": 7.203, "c": 10.42}, "sites": [["Fr", "4b", 0, 0.5, 0], ["Mo", "2a", 0, 0, 0.2306], ["O", "2a", 0, 0, 0.0693], ["Cl", "2a", 0, 0, 0.4767], ["Cl", "8c", 0.2361, 0.2361, 0.2508]], "relaxed_in": "r²SCAN+U+rVV10 (U = 2.7 eV on Mo)", "before_relaxation": {"source": "a guess, made by putting other elements into another crystal's structure, with its cell estimated from like compounds, by learned potentials and a fit to DFT's volumes", "space_group": "I4mm", "cell": {"a": 7.331, "c": 10.471}, "sites": [["Fr", "4b", 0, 0.5, 0], ["Mo", "2a", 0, 0, 0.2297], ["O", "2a", 0, 0, 0.0668], ["Cl", "2a", 0, 0, 0.4763], ["Cl", "8c", 0.2342, 0.2342, 0.2496]]}}, "values": {"formation_energy_eV_per_atom": -1.792, "energy_above_hull_meV_per_atom": 0, "band_gap_eV": 2.55, "gap_is_direct": true, "least_direct_gap_eV": 2.55, "density_g_per_cm3": 4.52, "volume_Å3_per_atom": 30.04, "magnetic_order": "antiferromagnetic", "kind_of_order_is_decided_in_this_method": true, "net_moment_μB_per_formula_unit": 0.0, "formation_energy_with_spin_orbit_eV_per_atom": -1.792, "band_gap_with_spin_orbit_eV": 2.5, "dimensions_of_bonding": 3, "is_polar": true, "nearest_neighbours_Å": {"Mo–O": 1.68, "Mo–Cl": 2.41, "Fr–Cl": 3.61}, "neighbours": {"Fr": "10 Cl (2 at 3.61, 4 at 3.64 and 4 at 3.65 Å) and 2 O at 3.67 Å [FrCl₁₀O₂ cuboctahedron]", "Mo": "1 O at 1.68 Å and 5 Cl (4 at 2.41 and 1 at 2.56 Å) [MoOCl₅ octahedron, uneven bonds, angles 85 to 95°]", "O": "1 Mo at 1.68 Å and 4 Fr at 3.67 Å", "Cl1": "1 Mo at 2.56 Å and 4 Fr at 3.61 Å", "Cl2": "1 Mo at 2.41 Å and 4 Fr (2 at 3.64 and 2 at 3.65 Å)"}, "lowest_mixture_of_other_formulas": [{"formula": "Fr2MoCl6", "space_group": "Fm-3m", "share_of_atoms": 0.667, "formation_energy_eV_per_atom": -1.724, "structure_is_by_analogy": true}, {"formula": "MoO3", "space_group": "P2_1/c", "share_of_atoms": 0.148, "formation_energy_eV_per_atom": -1.882, "structure_is_from": "the Materials Project"}, {"formula": "FrCl", "space_group": "Pm-3m", "share_of_atoms": 0.111, "formation_energy_eV_per_atom": -2.21, "structure_is_by_analogy": true}, {"formula": "FrCl3", "space_group": "Pnma", "share_of_atoms": 0.074, "formation_energy_eV_per_atom": -1.21, "structure_is_by_analogy": true}], "energy_above_that_mixture_meV_per_atom": -29}, "notes_on_the_results": {"notes": ["The MoO₃ in the mixture lies 24 meV per atom below a measured form, which is in space group Pnma (COD 9014987).", "The relaxed crystal is itself among the listed phases, one built by analogy with a form of Cs₂MoOCl₅.", "The spins lie 7.2 Å or more apart and hardly couple, so they would be paramagnetic at all but the lowest temperatures.", "Occupations of the d shells' natural orbitals, out of 1 for each spin, with U = 2.7 eV on Mo: Mo, majority 0.99, 0.46, 0.42, 0.38 × 2 and minority 0.42, 0.41, 0.31 × 2, 0.17.", "The electrons with a U may settle in several states, and this is the lowest that a search found in this cell.", "The gap in r²SCAN+U+rVV10 may be too narrow, but a U on Mo or W can also open a gap in a crystal that is really a metal."]}, "run_times": {"relaxation_and_ground_state": ["The learned potential PET-MAD, first guess at the structure, which DFT may not use (9 atoms): 15 s on 4 vCPUs (AMD EPYC).", "r²SCAN+U+rVV10 single point, 10 runs: from 20 s (9 atoms, 75 k-points, light settings) to 1.8 min (9 atoms, 144 k-points, spin-polarised) on 4 vCPUs, summing to 8.4 min.", "r²SCAN+U+rVV10 single point, 3 runs (18 atoms, spin-polarised): from 27 s (32 k-points, light settings) to 2.3 min (72 k-points) on 16 vCPUs (Intel Xeon), summing to 3.3 min.", "r²SCAN+U+rVV10 search for the lowest filling of the orbitals, 2 runs (spin-polarised, light settings): 28 s (9 atoms, 2×2×2 k-mesh) and 45 s (18 atoms, 4 k-points) on 4 vCPUs (Intel Xeon).", "r²SCAN+U+rVV10 relaxation (9 atoms, 75 k-points, spin-polarised, 6 steps): 65 s on 16 vCPUs (Intel Xeon).", "r²SCAN+U+rVV10 single point with band energies, 3 runs (18 atoms, spin-polarised): from 48 s (16 k-points, bands at 10 k-points) to 86 s (72 k-points, bands at 16 k-points) on 16 vCPUs, summing to 3.2 min.", "r²SCAN+U+rVV10+SOC single point with band energies (18 atoms, 16 k-points, bands at 10 k-points): 4.0 min on 16 vCPUs (Intel Xeon).", "Together these used 3.8 vCPU-hours."]}}